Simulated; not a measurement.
{"formula": "Mg5CdS6", "space_group": "C2/m", "property": "Bader charges", "method": {"name": "r²SCAN, with Bader's analysis of the density", "program": "our DFT code", "known_error": "In our tests on over 100 crystals, our DFT code's and VASP's mean charges of an element differed by 0.01 e in the median, and by about 0.3 e at most, in perchlorates, where our DFT code's match a calculation with all the electrons."}, "notes": ["A Bader charge is not an oxidation state: in a salt it's usually smaller, and in an alloy it also counts how the atoms share the space.", "Our own script averages the atoms' charges, and gives any maximum of the density on a bond between two like atoms of a non-metal or metalloid to those atoms.", "The remaining notes are on the crystal's structure and ground state.", "The gap in r²SCAN is typically 20 to 30% too narrow, by our tests."], "structure": {"cell": {"a": 6.436, "b": 11.143, "c": 6.434, "beta": 109.52}, "sites": [["Mg", "2a", 0, 0, 0], ["Mg", "4g", 0, 0.3349, 0], ["Mg", "4h", 0, 0.1674, 0.5], ["Cd", "2d", 0, 0.5, 0.5], ["S", "4i", 0.244, 0, 0.7561], ["S", "8j", 0.2448, 0.1704, 0.2466]], "relaxed_in": "r²SCAN", "starting_structure": "a calculated one from the Alexandria database"}, "values": {"mean_charges_e": {"Mg": 1.71, "Cd": 1.04, "S": -1.6}, "mean_basin_volumes_Å3": {"Mg": 5.7, "Cd": 15.6, "S": 28.9}}, "ground_state": {"method": "r²SCAN", "program": "our DFT code", "energy_above_hull_meV_per_atom": 26, "magnetic_order": "none"}, "run_times": {"this_property": ["Our DFT code, r²SCAN single point with Bader charges (12 atoms, 192 k-points): 12 s on 4 vCPUs (AMD EPYC)."]}}